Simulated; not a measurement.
{"formula": "K2RaIrO4", "space_group": "I-4m2", "property": "band gap", "method": {"name": "HSE06, without phonons or spin–orbit coupling", "program": "dft", "known_error": "In our one test on a magnet of a 4d or 5d metal HSE06's gap was about 2 eV wider than the measured one, and in 44 magnetic insulators of 3d metals it missed by 0.7 eV on average."}, "notes": ["Whether the gap is direct is judged in the zone of the magnetic cell, which is twice as large as the crystal's primitive cell and folds its bands.", "Spin–orbit coupling, which is left out, may change this gap.", "The remaining notes are on the crystal's structure and ground state.", "Nearly all the compounds of Ra from which the hull is built are copies of like elements' compounds, so a missing competing phase is likelier than usual.", "The magnetic orders were compared without spin–orbit coupling, which is strong on Ir, and can change which is lowest.", "r²SCAN can choose the wrong magnetic order, or give one to a crystal that really has none."], "values": {"band_gap_eV": 2.28, "gap_type": "indirect", "least_direct_gap_eV": 2.35, "band_gap_with_spin_orbit_eV": null}, "structure": {"cell": {"a": 6.361, "c": 7.219}, "sites": [["K", "2a", 0, 0, 0], ["K", "2c", 0, 0.5, 0.25], ["Ra", "2b", 0, 0, 0.5], ["Ir", "2d", 0, 0.5, 0.75], ["O", "8h", 0.288, 0.788, 0.25]], "relaxed_in": "r²SCAN", "starting_structure": "a guess, made by putting other elements into another crystal's structure, with its cell estimated from like compounds, by learned potentials and a fit to DFT's volumes"}, "ground_state": {"method": "r²SCAN", "program": "dft", "energy_above_hull_meV_per_atom": 0, "band_gap_eV": 0.98, "band_gap_with_spin_orbit_eV": 0.86, "magnetic_order": "antiferromagnetic"}, "notes_on_the_results": {"notes": ["HSE06 with spin–orbit coupling isn't set up here for magnets. The change that the coupling makes in r²SCAN would leave a gap of 2.15 eV, but what it does to this partly filled shell there needn't hold in HSE06."]}, "run_times": {"this_property": ["HSE06 single point (16 atoms, 32 k-points, spin-polarised): 41 s on 16 vCPUs (Intel Xeon)."]}}